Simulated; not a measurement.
{"formula": "BaSrAs4", "space_group": "Pm", "property": "Bader charges", "method": {"name": "r²SCAN+rVV10, with Bader's analysis of the density", "program": "our DFT code", "known_error": "In our tests on over 100 crystals, our DFT code's and VASP's mean charges of an element differed by 0.01 e in the median, and by about 0.3 e at most, in perchlorates, where our DFT code's match a calculation with all the electrons."}, "notes": ["Sites are numbered by element in the order of the structure's list, and are given only where an element's atoms differ by 0.05 e or more.", "A Bader charge is not an oxidation state: in a salt it's usually smaller, and in an alloy it also counts how the atoms share the space.", "Our own script averages the atoms' charges, and gives any maximum of the density on a bond between two like atoms of a non-metal or metalloid to those atoms.", "Electrons between the atoms, as in an electride, count as an atom's unless the density has a maximum there."], "caution": "The crystal's structure or ground state is in some doubt; see the notes after the results.", "structure": {"cell": {"a": 4.727, "b": 3.887, "c": 8.944, "beta": 98.73}, "sites": [["Ba", "1a", 0, 0, 0], ["Sr", "1b", 0.194, 0.5, 0.4472], ["As", "1a", 0.4349, 0, 0.7348], ["As", "1a", 0.6603, 0, 0.3326], ["As", "1b", 0.5467, 0.5, 0.1527], ["As", "1b", 0.7519, 0.5, 0.6924]], "relaxed_in": "r²SCAN+rVV10", "starting_structure": "a calculated one from the Open Quantum Materials Database"}, "values": {"mean_charges_e": {"Ba": 1.27, "Sr": 1.39, "As": -0.67}, "charges_of_unlike_sites_e": {"As1": -0.61, "As2": -0.69, "As3": -0.77, "As4": -0.59}, "mean_basin_volumes_Å3": {"Ba": 26.7, "Sr": 19.2, "As": 29.1}}, "ground_state": {"method": "r²SCAN+rVV10", "program": "our DFT code", "energy_above_hull_meV_per_atom": 35, "magnetic_order": "none"}, "notes_on_the_results": {"notes": ["The remaining notes are on the crystal's structure and ground state.", "The ground state's bands, in r²SCAN+rVV10, touch or overlap only slightly, and that functional can close a real gap."]}, "run_times": {"this_property": ["Our DFT code, r²SCAN+rVV10 single point with Bader charges (6 atoms, 600 k-points): 16 s on 16 vCPUs (AMD EPYC)."]}}